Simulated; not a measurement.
{"formula": "NiCoTe4", "space_group": "C2/m", "property": "plasma frequency and Fermi velocity", "method": {"name": "r²SCAN+rVV10", "program": "The DFT code and BoltzTraP2 26.3.1", "known_error": "In our tests on 28 metals, its plasma frequencies missed the measured ones by 13% in the median and were mostly too high, most of all in the magnets Fe and FeSn, at 1.7 and 2.6 times the measured."}, "notes": ["BoltzTraP2 interpolated the bands from 1180 irreducible k-points. The sums over the Fermi surface are at 300 K, without spin–orbit coupling. The plasma frequency is Drude's, unscreened. All electrons are taken to have one mean free path λ, which isn't calculated. Correlations that make electrons heavier are left out."], "values": {"plasma_frequency_eV": 4.07, "rms_fermi_velocity_1e5_m_per_s": 6.4, "resistivity_times_mean_free_path_1e-16_ohm_m2": 20.9, "lowest_plasma_frequency_eV": 3.06, "highest_plasma_frequency_eV": 4.53, "resistivity_times_mean_free_path_along_best_axis_1e-16_ohm_m2": 16.6, "resistivity_times_mean_free_path_along_worst_axis_1e-16_ohm_m2": 36.1}, "structure": {"cell": {"a": 12.635, "b": 3.815, "c": 6.621, "beta": 121.54}, "sites": [["Ni", "2a", 0, 0, 0], ["Co", "2d", 0, 0.5, 0.5], ["Te", "4i", 0.1199, 0, 0.7827], ["Te", "4i", 0.381, 0, 0.71]], "relaxed_in": "r²SCAN+rVV10", "starting_structure": "a calculated one from the Alexandria database"}, "ground_state": {"method": "r²SCAN+rVV10", "program": "dft", "energy_above_hull_meV_per_atom": 1, "magnetic_order": "none"}, "notes_on_the_results": {"notes": ["The plasma frequency is 4.53 eV along b, 4.46 along c and 3.06 normal to the bc plane, with a root mean square of 4.07. On their own k-mesh, these sums have 0.35 states per eV and atom at the Fermi level.", "The resistivity times λ is 16.6 × 10⁻¹⁶ Ω m² along b, 17.9 along c and 36.1 normal to the bc plane, with a harmonic mean of 20.9."]}, "run_times": {"this_property": ["r²SCAN+rVV10 single point with band energies, 5 runs (6 atoms, 320 k-points): from 9 s (bands at 152 k-points) to 18 s (bands at 1,180 k-points) on 16 vCPUs (AMD EPYC), summing to 63 s.", "BoltzTraP2, band interpolation and Boltzmann transport, 3 runs (6 atoms, 6 bands): from 7 s (152 irreducible k-points) to 10 s (1,180 irreducible k-points) on 4 vCPUs (AMD EPYC), summing to 25 s.", "Together these used 18 vCPU-minutes."]}}